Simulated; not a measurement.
{"formula": "Al4B6O15", "space_group": "R3", "property": "elastic stiffness", "method": {"name": "r²SCAN, from the stresses under strains of about 1% with the atoms relaxed, at 0 K", "program": "dft", "known_error": "In our tests of r²SCAN on semiconductors and insulators without moments, the bulk modulus was typically 6% from the measured one (167 crystals), and the shear modulus 4%, mostly too high (57)."}, "notes": ["The constants are the independent ones, in Voigt's notation, with x along a and y in the plane of a and b.", "The first three moduli are a polycrystal's, as Hill's means of Reuss's and Voigt's bounds, and they give the sound speeds and the Debye temperature. The hydrostatic bulk modulus is a single crystal's, in the limit of zero pressure. The minimum conductivity is Cahill's estimate of what vibrations alone would carry in the same solid fully disordered, at high temperature, and isn't the crystal's.", "An elastically stable crystal can still have unstable vibrations.", "The remaining notes are on the crystal's structure and ground state.", "The gap in r²SCAN is typically 20 to 30% too narrow, by our tests."], "values": {"bulk_modulus_GPa": 113, "shear_modulus_GPa": 80.2, "young_modulus_GPa": 195, "poisson_ratio": 0.21, "elastically_stable": true, "elastic_constants_GPa": {"C11": 164, "C12": 49.1, "C13": 68.8, "C33": 405, "C44": 95.8, "C14": -14.6, "C15": 1.9}, "density_g_per_cm3": 2.8, "hydrostatic_bulk_modulus_GPa": 103, "bulk_modulus_bounds_GPa": [103, 123], "shear_modulus_bounds_GPa": [74.2, 86.3], "universal_anisotropy_index": 1.0, "bulk_over_shear_modulus": 1.41, "young_moduli_along_x_y_z_GPa": [140, 140, 360], "linear_compressibilities_along_x_y_z_per_TPa": [4.36, 4.36, 0.99], "longitudinal_sound_speed_km_per_s": 8.86, "transverse_sound_speed_km_per_s": 5.35, "mean_sound_speed_km_per_s": 5.92, "debye_temperature_K": 824, "minimum_lattice_thermal_conductivity_W_per_m_K": 2.4}, "structure": {"cell": {"a": 11.439, "c": 6.48}, "sites": [["Al", "3a", 0, 0, 0], ["Al", "9b", 0.0242, 0.7674, 0.0578], ["B", "9b", 0.185, 0.0421, 0.3135], ["B", "9b", 0.1968, 0.1355, 0.6579], ["O", "9b", 0.0578, 0.155, 0.1804], ["O", "9b", 0.0702, 0.6844, 0.2594], ["O", "9b", 0.1549, 0.1176, 0.8593], ["O", "9b", 0.1622, 0.0274, 0.5254], ["O", "9b", 0.1748, 0.798, 0.8999]], "relaxed_in": "r²SCAN", "starting_structure": "a calculated one from the Materials Project"}, "ground_state": {"method": "r²SCAN", "program": "dft", "energy_above_hull_meV_per_atom": 0, "magnetic_order": "none"}, "run_times": {"this_property": ["r²SCAN relaxation in a fixed cell for the elastic constants, 5 runs (25 atoms, 80 k-points): from 25 s (3 steps) to 48 s (6 steps) on 16 vCPUs (AMD EPYC), summing to 3.2 min."]}}